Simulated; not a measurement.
{"formula": "Cs5P5Se12", "space_group": "P-4", "property": "relaxed structure and ground state", "method": {"name": "PBE", "program": "dft", "in_general": "The crystal is relaxed with density functional theory in a plane-wave PAW code, using PBE, a GGA functional, with spin. DFT starts from a learned potential's guess (PET-MAD or PET-OMat) where that lies near the starting structure, and from the starting structure too where the guess goes far. A few collinear magnetic orders are tried wherever a moment survives, and the relaxation keeps the starting symmetry unless such an order lowers it. All this is at 0 K, for perfectly ordered crystals, without zero-point energy, spin–orbit coupling, a Hubbard U or long-range dispersion forces."}, "values": {"volume_Å3_per_atom": 36.33, "density_g_per_cm3": 3.67, "formation_energy_eV_per_atom": -0.632, "band_gap_eV": 1.49, "least_direct_gap_eV": 1.58, "magnetic_order": "none"}, "structure": {"cell": {"a": 14.364, "c": 7.748}, "sites": [["Cs", "2e", 0, 0, 0.2483], ["Cs", "4h", 0.0316, 0.3185, 0.2516], ["Cs", "4h", 0.3078, 0.3442, 0.7226], ["P", "2g", 0, 0.5, 0.7426], ["P", "4h", 0.1111, 0.7425, 0.7454], ["P", "4h", 0.1969, 0.6067, 0.7326], ["Se", "4h", 0.033, 0.3173, 0.7425], ["Se", "4h", 0.1234, 0.5202, 0.9438], ["Se", "4h", 0.1464, 0.8222, 0.5134], ["Se", "4h", 0.1456, 0.8139, 0.986], ["Se", "4h", 0.1626, 0.5385, 0.489], ["Se", "4h", 0.3415, 0.6249, 0.7927]], "relaxed_in": "PBE", "starting_structure": "a measured one from the Crystallography Open Database", "before_relaxation": {"space_group": "P-4", "cell": {"a": 13.968, "c": 7.546}, "sites": [["Cs", "2e", 0, 0, 0.2477], ["Cs", "4h", 0.0355, 0.324, 0.2544], ["Cs", "4h", 0.3124, 0.3453, 0.7288], ["P", "2g", 0, 0.5, 0.754], ["P", "4h", 0.1125, 0.7436, 0.7463], ["P", "4h", 0.1994, 0.6076, 0.7322], ["Se", "4h", 0.0355, 0.3129, 0.7479], ["Se", "4h", 0.1275, 0.5222, 0.9526], ["Se", "4h", 0.1473, 0.822, 0.5089], ["Se", "4h", 0.1492, 0.8144, 0.991], ["Se", "4h", 0.1651, 0.5356, 0.4867], ["Se", "4h", 0.3466, 0.6302, 0.7868]]}}, "measured": ["Measured at 292 K: a = 13.968 Å and c = 7.546 Å (Chung et al., Chemical Communications, 2007; COD 7102351). The relaxed volume is 8.6% larger. In the measured cell, the relaxed fractional coordinates put every atom within 0.12 Å of its measured place."], "notes_on_the_results": {"notes": ["Relaxed Cs₅P₅Se₁₂: space group P-4, 44 atoms in the primitive cell, 36.33 Å³ per atom, 3.67 g/cm³", "Neighbours: Cs1 has 8 Se at 3.79 to 3.96 Å, 2 Cs at 3.85 and 3.90 Å and 2 P at 4.03 Å [2 more Se at 4.58 Å]. Cs2 has 10 Se at 3.72 to 4.11 Å. Cs3 has 9 Se at 3.79 to 4.11 Å [1 more Se at 4.78 Å]. P1 has 4 Se (2 at 2.38 and 2 at 2.67 Å, the nearest two 98° apart). P2 has 3 Se (1 at 2.18, 1 at 2.19 and 1 at 2.24 Å), 1 P at 2.31 Å and 1 Cs at 4.03 Å. P3 has 3 Se (1 at 2.14, 1 at 2.18 and 1 at 2.31 Å) and 1 P at 2.31 Å. Se1 has 2 P at 2.24 and 2.67 Å (102° apart) and 3 Cs (1 at 3.80, 1 at 3.94 and 1 at 3.97 Å). Se2 has 2 P at 2.31 and 2.38 Å (87° apart) and 3 Cs (1 at 3.98, 1 at 4.00 and 1 at 4.04 Å). Se3 and Se4 have 1 P at 2.18 to 2.19 Å and 5 Cs at 3.72 to 4.04 Å. Se5 has 1 P at 2.18 Å and 4 Cs at 3.79 to 4.11 Å. Se6 has 1 P at 2.14 Å and 3 Cs (1 at 3.88, 1 at 4.10 and 1 at 4.11 Å).", "Formation energy: −0.632 eV per atom, from bcc Cs (space group Im-3m), black P (space group Cmce; measured enthalpies usually start from red P or else from white P, which lies higher) and trigonal Se (space group P3_121).", "Magnetism: no moments survive from a start with parallel spins.", "Band gap (PBE): 1.49 eV, indirect, from Γ to M. The least direct gap is 1.58 eV, at M."]}, "run_times": {"this_calculation": ["The learned potential PET-MAD, first guess at the structure, which DFT may not use (44 atoms): 14 s on 4 vCPUs (AMD EPYC).", "PBE single point (44 atoms, 8 k-points, spin-polarised): 6.1 min on 4 vCPUs (Intel Xeon).", "PBE relaxation, 3 runs (44 atoms): from 23 s (24 k-points, 2 steps) to 99 s (8 k-points, 5 steps) on 16 vCPUs, summing to 2.6 min.", "PBE single point with band energies, 2 runs (44 atoms, 8 k-points): 32 s (bands at 6 k-points) and 77 s (bands at 11 k-points) on 16 vCPUs.", "Together these used 96 vCPU-minutes."]}}